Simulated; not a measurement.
{"formula": "C22H18N4O6", "space_group": "P-1", "property": "orbital make-up of the electronic states", "method": {"name": "r²SCAN+rVV10, with Löwdin's projections of the states", "program": "our DFT code", "known_error": "In our tests on 61 crystals, our DFT code and VASP agreed within 0.05 eV on a centre and 1 point on a share nine times in ten, but another choice of orbitals often changes a share by 10 to 60% of itself, and typically moves a centre by 0.1 eV, or by 0.3 for an early metal's d and 0.7 for a metal's p."}, "notes": ["Our DFT code projects the states on free atoms' orbitals, made orthogonal by Löwdin's method, and our own script averages over energy, so counts and shares are approximate.", "A shell's centre is the mean energy of the middle 80% of its filled states, over all its element's atoms, and its marks are the means around their 10% and 90% points. Its count includes its share of the bonds, so a formally empty shell has one too.", "What a shell has below the lowest energy that is counted, as in the 2s bands of N, O and F, is left out, so its count can be short.", "Energies are from the valence-band top, and states are counted down to −12 eV. A shell may have gaps between its marks, so its centre is a mean and needn't be a level. Weight in a distant band can pull a mark far out, and the centre too.", "The shares of the highest filled and the lowest empty state are means over any states that are degenerate with them. Those within 0.3 eV can differ, since a flatter band nearby can outweigh that state.", "The rest of the states lies in shells that aren't named, such as most elements' outer s, or in no orbital, as between the atoms.", "The remaining notes are on the crystal's structure and ground state.", "In a crystal of molecules, the gap in r²SCAN+rVV10 was typically 35 to 45% narrower than by G₀W₀ in our tests."], "structure": {"cell": {"a": 4.824, "b": 9.736, "c": 10.139, "alpha": 99.48, "beta": 102.98, "gamma": 89.82}, "sites": [["C", "2i", 0.0192, 0.4125, 0.265], ["C", "2i", 0.0454, 0.8628, 0.7057], ["C", "2i", 0.0618, 0.0052, 0.6952], ["C", "2i", 0.0782, 0.8982, 0.2315], ["C", "2i", 0.1196, 0.1761, 0.2056], ["C", "2i", 0.1467, 0.6191, 0.6479], ["C", "2i", 0.1833, 0.7563, 0.632], ["C", "2i", 0.2449, 0.9389, 0.1464], ["C", "2i", 0.2646, 0.0763, 0.1325], ["C", "2i", 0.362, 0.7924, 0.5444], ["C", "2i", 0.4787, 0.4301, 0.948], ["H", "2i", 0.0556, 0.5174, 0.2493], ["H", "2i", 0.0598, 0.7892, 0.2389], ["H", "2i", 0.1869, 0.0403, 0.6302], ["H", "2i", 0.2536, 0.5365, 0.5959], ["H", "2i", 0.2576, 0.339, 0.1237], ["H", "2i", 0.3593, 0.8604, 0.0928], ["H", "2i", 0.3879, 0.1107, 0.0662], ["H", "2i", 0.4445, 0.3231, 0.7112], ["H", "2i", 0.4465, 0.8986, 0.5577], ["O", "2i", 0.3831, 0.3259, 0.983], ["O", "2i", 0.4088, 0.2525, 0.6214], ["O", "2i", 0.4554, 0.5653, 0.1645], ["N", "2i", 0.1426, 0.3134, 0.1942], ["N", "2i", 0.4168, 0.6985, 0.4495]], "relaxed_in": "r²SCAN+rVV10", "starting_structure": "a measured one from the Crystallography Open Database"}, "values": {"filled_shells": {"C 2p": {"electrons_per_atom": 2.6, "centre_eV": -5.09, "lower_mark_eV": -9.5, "upper_mark_eV": -1.2}, "H 1s": {"electrons_per_atom": 0.6, "centre_eV": -6.25, "lower_mark_eV": -9.9, "upper_mark_eV": -3.1}, "O 2p": {"electrons_per_atom": 4.6, "centre_eV": -3.37, "lower_mark_eV": -7.6, "upper_mark_eV": -0.3}, "N 2p": {"electrons_per_atom": 3.3, "centre_eV": -5.37, "lower_mark_eV": -9.8, "upper_mark_eV": -0.9}}, "shares_within_0.3_eV_of_the_valence_band_top_percent": {"O 2p": 71, "C 2p": 18, "N 2p": 6, "H 1s": 1, "the rest": 5}, "shares_within_0.3_eV_of_the_conduction_band_bottom_percent": {"C 2p": 63, "N 2p": 28, "O 2p": 6, "the rest": 2}, "shares_of_the_highest_filled_state_percent": {"O 2p": 48, "C 2p": 39, "N 2p": 9, "H 1s": 1, "the rest": 5}, "shares_of_the_lowest_empty_state_percent": {"C 2p": 66, "N 2p": 26, "O 2p": 5, "the rest": 3}}, "ground_state": {"method": "r²SCAN+rVV10", "program": "our DFT code", "energy_above_hull_meV_per_atom": 272, "magnetic_order": "none"}, "notes_on_the_results": {"notes": ["The remaining notes are on the crystal's structure and ground state.", "Its volume ends 6% smaller than in the measured structure from which it began. The calculation leaves out thermal and zero-point expansion."]}, "run_times": {"this_property": ["Our DFT code, r²SCAN+rVV10 single point with density of states (50 atoms, 54 k-points, 432-point k-mesh for the density of states): 2.0 min on 16 vCPUs (AMD EPYC)."]}}